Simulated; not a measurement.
{"formula": "Nb2AuIn", "space_group": "I4/mmm", "property": "optical response and colour of a metal", "method": {"name": "r²SCAN", "program": "dft", "known_error": "In our tests on 21 metals, its reflectance near 633 nm missed the measured one by 4 percentage points in the median, but by 19 to 28 in copper, TiN and AuAl₂, and in an earlier test by 38 in VN."}, "notes": ["The spectrum is that of independent particles, without local fields or spin–orbit coupling. The free electrons' damping isn't calculated, but taken as 0.1 eV. The transitions between bands are smeared by 0.1 eV, and their lifetimes, which would smooth peaks and dips, are left out.", "A reflectance is a flat surface's at normal incidence, and the colour is that of its mirror reflection in daylight. They and ε are means over polarisations. The film is free-standing and has that mean ε, and the sunlight is AM1.5G. The sphere is far smaller than the wavelength, and a value for a range is a mean over photon energy. The dip is the lowest clear local minimum from 390 to 750 nm, and its place is only rough.", "r²SCAN puts the filled d bands of Au too high, so any transitions from them begin too low, in a true metal by some tenths of an eV.", "The lowest plasmon is taken as the first energy at which ε₁ rises through zero with an ε₂ under 2, or under 5 if that zero is sharp. The strongest peak of energy loss can lie far higher. Over 8 eV ε₁ often grazes zero, so the plasmon can be many eV wide, and another zero could have counted. Its energy hasn't been tested against measurement."], "structure": {"cell": {"a": 4.014, "c": 9.048}, "sites": [["Nb", "4d", 0, 0.5, 0.25], ["Au", "2a", 0, 0, 0], ["In", "2b", 0, 0, 0.5]], "relaxed_in": "r²SCAN", "starting_structure": "a calculated one from the Alexandria database"}, "values": {"unscreened_plasma_energy_of_free_electrons_eV": 5.04, "least_unscreened_plasma_energy_over_polarisations_eV": 3.97, "polarisation_of_plasmon_and_onset": "across c", "lowest_plasmon_eV": 13.96, "interband_onset_eV": null, "reflectance_percent": {"450 nm": 55, "550 nm": 53, "633 nm": 51, "650 nm": 51}, "permittivity_at_633_nm": {"ε1": 4.9, "ε2": 21}, "dip_in_reflectance": {"wavelength_nm": 620, "reflectance_percent": 51}, "interband_ε2": {"0.5 eV": 52, "0.75 eV": 19, "1 eV": 20, "1.25 eV": 19, "1.5 eV": 20, "2 eV": 20, "3 eV": 16, "5 eV": 9.4}, "colour_CIELAB": {"L*": 78, "a*": -2, "b*": -3, "C*": 4}, "sunlight_absorbed_by_an_opaque_piece_percent": 42, "daylight_through_a_10_nm_film_percent": 19, "width_of_hyperbolic_range_eV": 0.0, "absorption_of_a_small_sphere_in_water_um2_per_um3": {"400 to 700 nm": 12, "700 to 1350 nm": 5.9}, "mean_interband_ε2_from_800_to_2500_nm": 22}, "ground_state": {"method": "r²SCAN", "program": "dft", "energy_above_hull_meV_per_atom": 17, "magnetic_order": "none"}, "notes_on_the_results": {"notes": ["The free electrons' plasma energy is 5.04 eV (5.5 across c and 4.0 along c). The plasmon is given for light polarised across c, where the crystal conducts best. That polarisation's ε₁ first rises through zero at 1.39 eV, but with an ε₂ of 19 that is too damped to count as a plasmon. The lowest zero that is sharp, or has little loss, is the plasmon at 13.96 eV.", "Up to 8 eV, the mean ε₂ of the transitions between bands has local peaks of 26 at 2.4 eV and 13 at 5.4 eV. For light polarised across c, the ε₂ of the transitions between bands is already over 1 at 0.3 eV, the lowest energy that is looked at, so no onset is given. A clear window, in which it stays under 1 just above the plasmon, is looked for only where the plasmon lies under 5 eV.", "Between 0.5 and 5 eV, a small sphere of it in water absorbs with its most prominent peak at 4.44 eV, where its cross-section for each volume is 52 μm² per μm³ and ε is −1.4 + 6.4i for the polarisation that absorbs most. The sphere's plasmon needs ε₁ near −3.5 and a small ε₂.", "From 5.41 eV to 6.95 eV, ε₁ is negative for one polarisation and positive for another, and that is the widest of several such stretches. But to count as hyperbolic it has to be larger in size than ε₂ in both, and no such range is 0.05 eV wide. Within that stretch it comes nearest at 6.38 eV, where ε is −4.8 + 9.2i across c and 3.2 + 5.9i along c."]}, "run_times": {"this_property": ["r²SCAN single point with independent-particle optics (4 atoms, 864 k-points, 62 bands, k·p interpolation between the k-points): 41 s on 4 vCPUs (AMD EPYC)."]}}